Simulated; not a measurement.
{"formula": "CdHF3", "space_group": "P2_1/c", "property": "refractive index and optical absorption", "method": {"name": "r²SCAN by independent particles, moved to HSE06's gap, without excitons, local fields, phonons or spin–orbit coupling", "program": "dft", "known_error": "In our tests on 54 crystals with direct gaps over 1.2 eV, it missed the refractive index measured below the gap by 3% on average, while Abbe numbers were about a quarter too high, and absorption near the edge was often only half the measured."}, "notes": ["The onsets rest on HSE06's gap, which is too narrow in such halides, and leave out excitons, which lower a real edge and so take back part of that error. In our tests on five, that gap lay from 1.5 eV under the measured edge of absorption to 0.3 above it.", "The remaining notes are on the crystal's structure and ground state.", "The gap of a halide in r²SCAN is typically 25 to 35% too narrow, by our tests."], "structure": {"cell": {"a": 5.792, "b": 6.549, "c": 8.127, "beta": 135.08}, "sites": [["Cd", "4e", 0.1302, 0.1462, 0.2721], ["H", "4e", 0.4818, 0.5468, 0.3329], ["F", "4e", 0.2224, 0.1157, 0.0372], ["F", "4e", 0.2526, 0.0137, 0.7312], ["F", "4e", 0.3167, 0.6616, 0.9435]], "relaxed_in": "r²SCAN", "starting_structure": "a calculated one from the Alexandria database"}, "values": {"refractive_index_at_long_wavelengths": 1.52, "electronic_permittivity": 2.31, "refractive_index_at_589_nm": 1.53, "refractive_index_at_589_nm_by_polarisation": {"at 7° from c": 1.5, "along b": 1.53, "nearly perpendicular to the bc plane": 1.57}, "birefringence_at_long_wavelengths": 0.069, "birefringence_at_589_nm": 0.071, "abbe_number": 78, "onset_of_direct_absorption_at_1_per_μm_eV": 6.51, "onset_above_band_gap_eV": 0.44, "onset_of_direct_absorption_at_10_per_μm_eV": 7.21, "direct_absorption_at_589_nm_per_μm": 0, "efficiency_of_an_ideal_solar_cell_0.5_μm_thick_by_direct_absorption_percent": 0.0}, "ground_state": {"method": "r²SCAN", "program": "dft", "energy_above_hull_meV_per_atom": 21, "magnetic_order": "none"}, "notes_on_the_results": {"notes": ["Every transition is moved up by 1.42 eV, which makes the least direct gap 6.12 eV, as in HSE06. The band gap in HSE06 is 6.07 eV, and without phonons nothing is absorbed between the two.", "The transition across r²SCAN's least direct gap, at Γ, is weak: its Kane energy 2|p|²/m is 0.12 eV, as a mean over polarisations. That is summed over the 2 transitions within about 0.03 eV of the lowest. The first transition at that point whose mean Kane energy is 1 eV or more lies 0.45 eV higher.", "Direct absorption that is under 1 per μm, but can still matter in a thick piece, begins at the least direct gap of 6.12 eV.", "Some polarisation reaches 1 per μm at 6.45 eV, and at 6.62 eV all of them do, a spread of 0.17 eV. The first polarisation lies along b and the last perpendicular to the bc plane, 90° apart.", "Up to 13 eV, the mean ε₂, smoothed by 0.1 eV, has a peak of 1.1 at 9.2 eV."]}, "run_times": {"this_property": ["HSE06 single point with band energies (20 atoms, 36 k-points, bands at 8 k-points): 20 s on 16 vCPUs (Intel Xeon).", "r²SCAN single point with independent-particle optics (20 atoms, 90 k-points, 136 bands, k·p interpolation between the k-points): 86 s on 4 vCPUs (Intel Xeon).", "r²SCAN single point with independent-particle optics (20 atoms, 90 k-points, 1 k-point for the optics, 35 empty bands): 29 s on 4 vCPUs (Intel Xeon).", "Together these used 13 vCPU-minutes."]}}